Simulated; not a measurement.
{"formula": "C6H14Cl4N2Pd", "space_group": "P-1", "property": "refractive index and optical absorption", "method": {"name": "r²SCAN+rVV10 by independent particles, moved to HSE06's gap, without excitons, local fields, phonons or spin–orbit coupling", "program": "dft", "known_error": "In our tests on three crystals of molecules or rare-gas atoms the refractive index was 6 to 9% too high, partly because their relaxed cells are denser than the measured ones."}, "notes": ["If this gap lies between the filled and the empty d levels of Pd, excitations within that shell can absorb light far below it.", "The onsets rest on HSE06's gap, which is too narrow in such crystals, and leave out excitons, which lower a real edge and so take back much of that error, or reverse it. In our two tests, that gap lay 0.3 and 0.4 eV above the measured edge of absorption.", "Coordinates of k are in the reciprocal axes of the conventional cell."], "caution": "The crystal's structure or ground state is in some doubt; see the notes after the results.", "structure": {"cell": {"a": 6.576, "b": 6.831, "c": 13.34, "alpha": 77.58, "beta": 81.57, "gamma": 72.54}, "sites": [["N", "2i", 0.179, 0.4867, 0.176], ["N", "2i", 0.4093, 0.329, 0.3213], ["H", "2i", 0.0329, 0.6569, 0.725], ["H", "2i", 0.0801, 0.3848, 0.7233], ["H", "2i", 0.084, 0.5534, 0.1153], ["H", "2i", 0.1429, 0.2888, 0.4241], ["H", "2i", 0.1755, 0.5462, 0.3965], ["H", "2i", 0.2117, 0.7675, 0.2012], ["H", "2i", 0.2141, 0.1917, 0.1414], ["H", "2i", 0.3618, 0.5607, 0.7828], ["H", "2i", 0.3477, 0.0542, 0.306], ["H", "2i", 0.3937, 0.6588, 0.1016], ["H", "2i", 0.4324, 0.2983, 0.0939], ["H", "2i", 0.4061, 0.9088, 0.7588], ["H", "2i", 0.5023, 0.3945, 0.6929], ["H", "2i", 0.5063, 0.2649, 0.3821], ["Pd", "1a", 0, 0, 0], ["Pd", "1b", 0, 0, 0.5], ["C", "2i", 0.0406, 0.4664, 0.2752], ["C", "2i", 0.1831, 0.411, 0.3636], ["C", "2i", 0.317, 0.2754, 0.1595], ["C", "2i", 0.3174, 0.6241, 0.1788], ["C", "2i", 0.4254, 0.1669, 0.2584], ["C", "2i", 0.4833, 0.5064, 0.256], ["Cl", "2i", 0.0604, 0.0324, 0.6611], ["Cl", "2i", 0.1581, 0.6918, 0.9389], ["Cl", "2i", 0.2567, 0.1502, 0.9041], ["Cl", "2i", 0.3387, 0.7698, 0.4851]], "relaxed_in": "r²SCAN+rVV10", "starting_structure": "a measured one from the Crystallography Open Database"}, "values": {"refractive_index_at_long_wavelengths": 1.77, "electronic_permittivity": 3.12, "refractive_index_at_589_nm": 1.8, "refractive_index_at_589_nm_by_polarisation": {"at 45° from b": 1.77, "at 26° from a": 1.78, "at 50° from c": 1.86}, "birefringence_at_long_wavelengths": 0.074, "birefringence_at_589_nm": 0.088, "abbe_number": 27, "onset_of_direct_absorption_at_1_per_μm_eV": 3.59, "onset_above_band_gap_eV": 0.42, "onset_of_direct_absorption_at_10_per_μm_eV": 4.65, "direct_absorption_at_589_nm_per_μm": 0, "efficiency_of_an_ideal_solar_cell_0.5_μm_thick_by_direct_absorption_percent": 1.7}, "ground_state": {"method": "r²SCAN+rVV10", "program": "dft", "energy_above_hull_meV_per_atom": 132, "magnetic_order": "none"}, "notes_on_the_results": {"notes": ["Every transition is moved up by 1.34 eV, which makes the least direct gap 3.18 eV, as in HSE06. That is also its band gap, to within 0.02 eV.", "The transition across r²SCAN+rVV10's least direct gap, at the zone-boundary point k = (0.5, 0.5, 0.5), is weak: its Kane energy 2|p|²/m is 0.02 eV, as a mean over polarisations. The first transition at that point whose mean Kane energy is 1 eV or more lies 2.71 eV higher.", "Direct absorption that is under 1 per μm, but can still matter in a thick piece, begins at the least direct gap of 3.18 eV.", "Some polarisation reaches 1 per μm at 3.19 eV, and each has done so by 4.48 eV. But they don't all reach it at once until 4.66 eV.", "Up to 10 eV, the mean ε₂, smoothed by 0.1 eV, has peaks of 0.40 at 3.8 eV, 1.9 at 5.0 eV, 4.7 at 6.1 eV and 2.4 at 8.1 eV.", "Sunlight (AM1.5G) offers 1.1 mA/cm² above the band gap of 3.17 eV, of which a film 500 nm thick on a mirror, with no reflection at its front, absorbs 0.7. With only the radiative loss of a perfect absorber with that gap, a film's efficiency would be 1.7%.", "The remaining notes are on the crystal's structure and ground state.", "In our tests on crystals of molecules, so narrow a gap in r²SCAN+rVV10 was typically 25 to 40% narrower than HSE06's."]}, "run_times": {"this_property": ["HSE06 single point with band energies (54 atoms, 24 k-points, bands at 5 k-points): 52 s on 32 vCPUs (Intel Xeon).", "r²SCAN+rVV10 single point with independent-particle optics (54 atoms, 32 k-points, 237 bands, k·p interpolation between the k-points): 61 s on 16 vCPUs (Intel Xeon).", "r²SCAN+rVV10 single point with independent-particle optics (54 atoms, 32 k-points, 1 k-point for the optics, 81 empty bands): 33 s on 16 vCPUs (Intel Xeon).", "Together these used 53 vCPU-minutes."]}}